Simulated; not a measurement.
{"material": "amorphous Si₀.₈Ga₀.₂O₁.₉ on InAs", "family": "amorphous insulators on silicon, germanium and other cubic channels", "design": {"channel": "InAs", "host": "Si", "guest": "Ga", "share": 0.2, "nitrogen": 0}, "what": "one cell of amorphous Si₀.₈Ga₀.₂O₁.₉", "formula": "Ga8O76Si32", "method": "Quenched from the melt with the learned potential PET-MAD, which also gave the vibrations, and relaxed with its cell in r²SCAN (our DFT code). The gap with vibrations is from one snapshot, so its difference from the gap at rest is noisy. A gap is at Γ. It passes over one filled level for every 20 anions, and up to as many empty ones that are spread over fewer than ten atoms. The optical permittivity is from r²SCAN in VASP.", "check_against_measurements": {"summary": "This method failed its check, against internal photoemission from one group on 12 channels and photoemission from seven groups on silicon. Between channels, a change in the insulator's conduction edge over the channel's valence edge was 0.68 eV off (root mean square), where 0.5 was allowed and predicting no change gives 0.70. A change of insulator was 0.69 eV off for electrons, against 0.64, and 0.87 for holes, against 0.92. Without silica, both were about twice as far off as predicting no change. Against internal photoemission, the conduction edges of insulators other than silica lay 0.5 eV too low on silicon, on average, and 0.5 eV too high on germanium. Barriers for holes were 0.7 eV too high on average, and Al₂O₃'s and HfO₂'s on silicon 0.9 to 2.3 eV too high. Nine of the alloy channels weren't compared, SiGe among them. The channel's gap, which the barrier for electrons subtracts, is unchecked, as are the density, the permittivity and the bonds.", "properties": {}}, "caveats": ["By our own rule, a cell is partly crystallised if its cations' strongest Bragg peak is over half a perfect crystal's. Glassy ones have 0.15 to 0.4 of it, and some lie between.", "The hybrid's gaps of these glasses can miss those of real films by about 2 eV either way. Silica's is 9.9 eV against a measured 8.9 (Afanas'ev and Stesmans, 2000)."], "quench_ps": 13.8, "partly_crystallised": false, "density_g_cm3": 2.528, "optical_permittivity_zz": 2.214, "gap_ev": {"r2scan": 4.653, "hse06": 5.849, "dielectric_dependent_pbe0": 8.759, "dielectric_dependent_pbe0_with_vibrations": 8.582}, "cations": {"Ga": {"anions_around": 3.875, "median_bond_angstrom": 1.797}, "Si": {"anions_around": 4.0, "median_bond_angstrom": 1.624}}, "largest_force_left_ev_angstrom": 0.048, "structure_from_learned_potential": {"lattice_angstrom": [[12.006, 0.0, 0.0], [0.0, 12.006, 0.0], [0.0, 0.0, 12.006]], "sites_fractional": [["O", 0.7604, 0.9275, 0.7715], ["Ga", 0.5544, 0.7328, 0.8353], ["O", 0.7688, 0.8631, 0.9753], ["O", 0.3603, 0.5656, 0.4197], ["Si", 0.2146, 0.4241, 0.5961], ["O", 0.8619, 0.1211, 0.7401], ["Si", 0.8322, 0.9158, 0.3173], ["O", 0.0002, 0.3344, 0.0725], ["Si", 0.601, 0.3213, 0.7462], ["O", 0.5257, 0.6161, 0.5937], ["O", 0.3873, 0.0063, 0.804], ["Si", 0.4208, 0.3252, 0.9323], ["O", 0.2801, 0.6496, 0.0201], ["Si", 0.4117, 0.1195, 0.0914], ["O", 0.4902, 0.9229, 0.2918], ["O", 0.4429, 0.0073, 0.0252], ["Si", 0.0821, 0.8708, 0.6812], ["Si", 0.4781, 0.2234, 0.2993], ["O", 0.5707, 0.2188, 0.3974], ["Si", 0.0925, 0.7031, 0.3168], ["O", 0.1958, 0.9403, 0.6992], ["O", 0.5715, 0.8924, 0.8834], ["O", 0.1662, 0.6799, 0.4259], ["O", 0.1628, 0.3805, 0.4791], ["O", 0.6132, 0.8761, 0.1167], ["Si", 0.6542, 0.6271, 0.2128], ["O", 0.0352, 0.8631, 0.5523], ["O", 0.16, 0.2268, 0.3133], ["Si", 0.8993, 0.8551, 0.5365], ["O", 0.5878, 0.7305, 0.2757], ["O", 0.5915, 0.2606, 0.6226], ["Si", 0.8793, 0.5475, 0.3035], ["O", 0.7389, 0.5345, 0.6008], ["O", 0.8342, 0.7658, 0.6128], ["O", 0.4729, 0.4059, 0.0299], ["O", 0.4979, 0.6638, 0.9572], ["O", 0.8811, 0.4761, 0.4183], ["Si", 0.5237, 0.8286, 0.2038], ["Si", 0.0624, 0.9705, 0.2657], ["O", 0.1357, 0.3619, 0.6986], ["O", 0.6622, 0.6549, 0.7683], ["Si", 0.4725, 0.7493, 0.5977], ["Si", 0.028, 0.434, 0.1528], ["O", 0.5664, 0.4211, 0.4723], ["Ga", 0.1725, 0.0035, 0.0491], ["Ga", 0.4423, 0.4881, 0.5201], ["Si", 0.0953, 0.3258, 0.3764], ["O", 0.8885, 0.192, 0.9658], ["O", 0.9082, 0.4893, 0.1855], ["O", 0.4661, 0.7819, 0.7247], ["O", 0.576, 0.4534, 0.7222], ["Ga", 0.21, 0.271, 0.8218], ["O", 0.3891, 0.2124, 0.0005], ["O", 0.0139, 0.5396, 0.7457], ["Si", 0.7022, 0.9473, 0.89], ["Ga", 0.5903, 0.9004, 0.4038], ["O", 0.7154, 0.6855, 0.1056], ["O", 0.1216, 0.5084, 0.0876], ["O", 0.868, 0.8227, 0.4088], ["O", 0.7185, 0.3021, 0.8033], ["Ga", 0.7847, 0.1788, 0.8584], ["Si", 0.2317, 0.5753, 0.1212], ["O", 0.0821, 0.4152, 0.2761], ["Si", 0.6313, 0.565, 0.6749], ["Si", 0.252, 0.0296, 0.7859], ["O", 0.3385, 0.7776, 0.3439], ["O", 0.3455, 0.4027, 0.6017], ["O", 0.5048, 0.2871, 0.8348], ["O", 0.0864, 0.8349, 0.2844], ["O", 0.1792, 0.0179, 0.3233], ["O", 0.4201, 0.7687, 0.1365], ["O", 0.9408, 0.9987, 0.3179], ["O", 0.6882, 0.0747, 0.9201], ["Si", 0.4594, 0.4481, 0.1576], ["Si", 0.8646, 0.993, 0.7117], ["O", 0.5635, 0.5322, 0.1839], ["O", 0.9975, 0.6194, 0.5511], ["O", 0.7518, 0.59, 0.2972], ["O", 0.2441, 0.1533, 0.7367], ["O", 0.056, 0.0177, 0.1408], ["Si", 0.4413, 0.9417, 0.9065], ["O", 0.2856, 0.106, 0.1545], ["Si", 0.9917, 0.2724, 0.9518], ["Ga", 0.2723, 0.8141, 0.2194], ["O", 0.9653, 0.3545, 0.8426], ["Si", 0.2478, 0.1299, 0.2881], ["O", 0.183, 0.6667, 0.2143], ["Si", 0.0023, 0.406, 0.7267], ["O", 0.1946, 0.0134, 0.9059], ["O", 0.9742, 0.6447, 0.3123], ["O", 0.1043, 0.7401, 0.7142], ["O", 0.235, 0.8771, 0.0972], ["Si", 0.0802, 0.6212, 0.657], ["O", 0.3627, 0.1672, 0.3486], ["O", 0.9751, 0.2848, 0.4243], ["Si", 0.3903, 0.7253, 0.0063], ["O", 0.8209, 0.8592, 0.1943], ["O", 0.7585, 0.3045, 0.4843], ["O", 0.1138, 0.2255, 0.9274], ["O", 0.4598, 0.3491, 0.2508], ["Si", 0.7353, 0.8205, 0.0973], ["O", 0.3075, 0.3714, 0.8785], ["O", 0.5537, 0.8289, 0.5255], ["Ga", 0.8542, 0.6225, 0.5865], ["O", 0.3694, 0.83, 0.9263], ["O", 0.1929, 0.5552, 0.6211], ["Si", 0.622, 0.3016, 0.4965], ["O", 0.9806, 0.929, 0.7498], ["O", 0.5018, 0.1495, 0.1868], ["O", 0.8514, 0.9747, 0.5769], ["Si", 0.3029, 0.6855, 0.4352], ["O", 0.347, 0.7385, 0.5513], ["O", 0.9274, 0.3808, 0.6165], ["Si", 0.881, 0.3586, 0.4895], ["O", 0.3364, 0.5068, 0.1704], ["O", 0.7148, 0.9671, 0.3578]]}, "structure_after_r2scan": {"lattice_angstrom": [[11.825, -0.181, -0.087], [-0.181, 12.48, -0.091], [-0.087, -0.091, 11.9]], "sites_fractional": [["O", 0.763, 0.921, 0.776], ["Ga", 0.5589, 0.7342, 0.8443], ["O", 0.7716, 0.8699, 0.9824], ["O", 0.3622, 0.5729, 0.4148], ["Si", 0.2163, 0.4234, 0.5915], ["O", 0.8782, 0.1037, 0.7535], ["Si", 0.8351, 0.911, 0.3266], ["O", 0.0136, 0.3392, 0.065], ["Si", 0.6006, 0.321, 0.7414], ["O", 0.5244, 0.611, 0.6064], ["O", 0.3927, 0.0044, 0.8059], ["Si", 0.4166, 0.3213, 0.9255], ["O", 0.2723, 0.659, 0.0157], ["Si", 0.4065, 0.1247, 0.0853], ["O", 0.4959, 0.915, 0.3014], ["O", 0.4441, 0.0147, 0.0264], ["Si", 0.0887, 0.8579, 0.688], ["Si", 0.4701, 0.2392, 0.2907], ["O", 0.5656, 0.2374, 0.3878], ["Si", 0.0928, 0.7055, 0.3158], ["O", 0.2026, 0.9305, 0.7054], ["O", 0.5726, 0.8925, 0.89], ["O", 0.1643, 0.6777, 0.4265], ["O", 0.1663, 0.3764, 0.4723], ["O", 0.6114, 0.8718, 0.1214], ["Si", 0.652, 0.6296, 0.2065], ["O", 0.0403, 0.8511, 0.5582], ["O", 0.1448, 0.2234, 0.3046], ["Si", 0.9024, 0.8468, 0.5423], ["O", 0.5879, 0.726, 0.2754], ["O", 0.5788, 0.2743, 0.6124], ["Si", 0.878, 0.5478, 0.2985], ["O", 0.7384, 0.536, 0.6106], ["O", 0.8325, 0.7604, 0.6151], ["O", 0.4645, 0.4063, 0.0223], ["O", 0.4943, 0.6741, 0.9651], ["O", 0.8791, 0.4842, 0.4166], ["Si", 0.5246, 0.824, 0.2114], ["Si", 0.0643, 0.9647, 0.2687], ["O", 0.1372, 0.3596, 0.6919], ["O", 0.6633, 0.6515, 0.7829], ["Si", 0.4753, 0.7397, 0.6062], ["Si", 0.0296, 0.4366, 0.149], ["O", 0.5665, 0.4328, 0.466], ["Ga", 0.1722, 0.9981, 0.0525], ["Ga", 0.4422, 0.4956, 0.5143], ["Si", 0.0935, 0.3269, 0.3671], ["O", 0.8775, 0.2082, 0.9677], ["O", 0.9069, 0.4808, 0.1858], ["O", 0.4694, 0.7773, 0.7327], ["O", 0.5848, 0.451, 0.7344], ["Ga", 0.2044, 0.2591, 0.8099], ["O", 0.3846, 0.2116, 0.9924], ["O", 0.0244, 0.5351, 0.7494], ["Si", 0.7051, 0.9468, 0.894], ["Ga", 0.5935, 0.8931, 0.4169], ["O", 0.7143, 0.6914, 0.1022], ["O", 0.1122, 0.5223, 0.0858], ["O", 0.8709, 0.8172, 0.412], ["O", 0.7206, 0.285, 0.7852], ["Ga", 0.7842, 0.172, 0.8519], ["Si", 0.2277, 0.5856, 0.1174], ["O", 0.0919, 0.4156, 0.2692], ["Si", 0.6321, 0.5628, 0.6881], ["Si", 0.2557, 0.0256, 0.7883], ["O", 0.3386, 0.7808, 0.3542], ["O", 0.3494, 0.409, 0.5974], ["O", 0.5064, 0.2861, 0.8325], ["O", 0.0922, 0.8349, 0.2907], ["O", 0.1807, 0.0234, 0.3225], ["O", 0.4144, 0.7705, 0.1431], ["O", 0.9463, 0.9917, 0.3285], ["O", 0.69, 0.0702, 0.9176], ["Si", 0.4523, 0.4539, 0.1487], ["Si", 0.8742, 0.9804, 0.7207], ["O", 0.5601, 0.536, 0.1738], ["O", 0.9974, 0.618, 0.5558], ["O", 0.7508, 0.5893, 0.2884], ["O", 0.244, 0.1415, 0.7334], ["O", 0.0507, 0.0019, 0.1408], ["Si", 0.4436, 0.943, 0.9109], ["O", 0.2779, 0.1099, 0.1479], ["Si", 0.9892, 0.2765, 0.9456], ["Ga", 0.2731, 0.8186, 0.2281], ["O", 0.965, 0.3556, 0.8369], ["Si", 0.2393, 0.1362, 0.2824], ["O", 0.1852, 0.6741, 0.2137], ["Si", 0.0065, 0.4075, 0.7237], ["O", 0.199, 0.0161, 0.9101], ["O", 0.9732, 0.6453, 0.3037], ["O", 0.1134, 0.7322, 0.7179], ["O", 0.2424, 0.8855, 0.1071], ["Si", 0.0859, 0.6161, 0.6596], ["O", 0.3541, 0.1836, 0.3416], ["O", 0.9674, 0.2972, 0.412], ["Si", 0.3853, 0.7338, 0.0089], ["O", 0.8217, 0.8582, 0.2014], ["O", 0.7541, 0.3169, 0.4807], ["O", 0.1037, 0.2192, 0.9137], ["O", 0.4492, 0.3586, 0.2415], ["Si", 0.7351, 0.822, 0.1011], ["O", 0.303, 0.3603, 0.8664], ["O", 0.5593, 0.813, 0.5315], ["Ga", 0.8528, 0.6231, 0.5873], ["O", 0.3674, 0.8361, 0.9316], ["O", 0.1935, 0.5496, 0.6155], ["Si", 0.6162, 0.3168, 0.4895], ["O", 0.9867, 0.9124, 0.7582], ["O", 0.4962, 0.1627, 0.1823], ["O", 0.8603, 0.9628, 0.5844], ["Si", 0.3031, 0.6854, 0.4376], ["O", 0.3468, 0.7288, 0.56], ["O", 0.9294, 0.3878, 0.6107], ["Si", 0.8795, 0.369, 0.4828], ["O", 0.3321, 0.5155, 0.1598], ["O", 0.7199, 0.9595, 0.3723]]}, "run_times": ["r²SCAN and HSE06 on the channel's crystal in our DFT code (8 atoms): 52 s on 16 vCPUs (AMD EPYC).", "melt, quench and vibrations of the glass with PET-MAD, 6 runs (116 atoms): 928 to 2,333 s each on 4 vCPUs (AMD EPYC, Intel Xeon).", "r²SCAN relaxation of the glass in our DFT code, 6 runs (116 atoms): 116 to 770 s each on 16 vCPUs (AMD EPYC, Intel Xeon).", "levels of the glass in our DFT code, once with HSE06 and twice with dielectric-dependent PBE0, 6 runs (116 atoms): 387 to 1,150 s each on 16 vCPUs (AMD EPYC, Intel Xeon).", "melt and quench of the insulator on the channel with PET-MAD, 10 runs (274 atoms): 625 to 1,544 s each on 16 vCPUs (AMD EPYC, Intel Xeon).", "r²SCAN relaxation of the stack in our DFT code, 10 runs (274 atoms): 348 to 526 s each on 16 vCPUs (AMD EPYC, Intel Xeon)."]}